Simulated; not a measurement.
{"formula": "La5Ge3", "space_group": "P6_3/mcm", "property": "magnetic ground state among collinear orders", "method": {"name": "r²SCAN", "program": "dft", "known_error": "On metals with no moment on V to Ni or in an f shell in our tests, it told rightly whether a magnet has a net moment or is an antiferromagnet in 4 of 7, gave moments to 7 of 18 that have no magnetic order, and made weak magnets' moments several times too large."}, "notes": ["The moments are spins alone, and a site's is that within a sphere whose radius is about 0.4 of its atom's shortest bond.", "A label such as La1 counts that element's sites, in the structure's order.", "The polarisation is averaged over about 0.1 eV.", "r²SCAN can give a metal moments that are too large, or that the real one lacks, and can choose the wrong order."], "caution": "Some of these results are doubtful; see the notes after them.", "structure": {"cell": {"a": 9.112, "c": 6.821}, "sites": [["La", "4d", "1/3", "2/3", 0], ["La", "6g", 0.2618, 0, 0.25], ["Ge", "6g", 0.616, 0, 0.25]], "relaxed_in": "r²SCAN", "starting_structure": "a calculated one from the Materials Project"}, "values": {"magnetic_order": "ferromagnetic", "kind_of_order_is_decided_in_this_method": true, "net_moment_μB_per_formula_unit": 2.6, "magnetisation_T": 0.12, "site_moments_μB": {"La1": 0.25, "La2": 0.19, "Ge": -0.04}, "spin_polarisation_at_fermi_level_percent": 39, "list_of_orders": [{"order": "parallel spins", "energy_meV_per_magnetic_atom": 0}, {"order": "parallel spins (0.2 μB on only 2/5 of the La)", "energy_meV_per_magnetic_atom": 18.7}, {"order": "no moments", "energy_meV_per_magnetic_atom": 29}]}, "ground_state": {"method": "r²SCAN", "program": "dft", "energy_above_hull_meV_per_atom": 36}, "notes_on_the_results": {"notes": ["By their coarse meshes of k-points, the list's energies can be several meV off.", "This is the lowest state found from nine collinear starts. The list's distances and energies, per La, are from rougher runs with fewer k-points, on the structure relaxed from parallel spins. With the two compared states relaxed and with the full k-points, the best other state lies 8.9 meV per La higher."]}}